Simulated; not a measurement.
{"formula": "EuAl2Se4", "space_group": "Cccm", "property": "magnetic ordering temperature, exchange couplings and magnons", "method": {"name": "r²SCAN+U (U = 5.4 eV on Eu) linear response, with a classical Monte Carlo", "program": "The DFT code and UppASD 6.0.2", "known_error": "It gave 0.5 to 2.9 times the measured one, and came within a quarter for none."}, "notes": ["These values belong to the calculated collinear order, which may well not be the real one, and another order would have others.", "The spins are turned slightly, with all the electrons free to relax, and the energy is mapped on E = −Σ J e·e over pairs of unit vectors, so a positive J favours parallel spins.", "The model leaves out anisotropy, which can hold a collinear order against a small gain.", "The Curie–Weiss temperature is much rougher than an ordering temperature, and can have the wrong sign where couplings compete.", "A coupling's neighbours are the number of such pairs that an atom of its first site has, on average.", "With the same couplings, quantum spins S would have mean-field and Curie–Weiss temperatures (S + 1)/S times as large as these classical ones.", "The model leaves out the spins' dipolar energy, which matters where they order at a few kelvin.", "With a U the couplings and magnons may still be too strong. Classical spins order too low, which can hide that in the temperature.", "The remaining notes are on the crystal's structure and ground state.", "r²SCAN can make the volume of a compound of divalent Eu 5% too small.", "r²SCAN puts europium's filled 4f states too high, so the real gap may be much wider than r²SCAN's.", "r²SCAN+rVV10 can choose the wrong magnetic order, or give one to a crystal that really has none."], "caution": "Some of these results are doubtful; see the notes after them.", "values": {"curie_temperature_K": null, "mean_field_temperature_K": null, "curie_weiss_temperature_K": -3.4, "model_keeps_the_order": false, "magnon_bandwidth_meV": null, "mean_spins_with_what_they_induce_μB": {"Eu": 7.0}, "chief_couplings": [{"pair": "Eu–Eu", "distance_Å": 5.41, "neighbours": 2, "J_meV": -0.06}, {"pair": "Eu–Eu", "distance_Å": 6.22, "neighbours": 4, "J_meV": -0.17}, {"pair": "Eu–Eu", "distance_Å": 8.24, "neighbours": 12, "J_meV": -0.01}]}, "structure": {"cell": {"a": 6.209, "b": 10.79, "c": 10.825}, "sites": [["Eu", "4a", 0, 0, 0.25], ["Al", "8l", 0.0012, 0.2595, 0], ["Se", "8k", 0.25, 0.25, 0.1692], ["Se", "8l", 0.236, 0.9187, 0]], "relaxed_in": "r²SCAN+rVV10", "starting_structure": "a calculated one from the Materials Project"}, "ground_state": {"method": "r²SCAN+rVV10", "program": "dft", "energy_above_hull_meV_per_atom": 0, "magnetic_order": "ferromagnetic", "kind_of_order_is_decided_in_this_method": false}, "notes_on_the_results": {"notes": ["Europium's couplings are weak, so they can be sensitive to the PAW data, to the U, and to the orbitals on which that acts, which here are orthogonalised pseudo-atomic ones.", "In this calculation it is an insulator.", "All of one atom's couplings add up to: Eu −0.88 meV. The model fades them out between 7 and 14 Å, and each sum is of the faded ones, though the chief couplings are given whole.", "Cooled in UppASD, the model ends in another collinear order, 0.80 meV per spin below this order. In that state the Eu–Eu pairs at 5.41 Å that are parallel in this order have a mean cosine of −1.00, and the Eu–Eu pairs at 6.22 Å that are parallel in this order have a mean cosine of −1.00.", "In a classical Monte Carlo (UppASD) the cooled state orders at 1.6 K, against 2.8 K in mean field. Since that state isn't the collinear order that was calculated, neither of its temperatures is given as a value. Couplings from small turns may not hold so far from the calculated order, so they suggest only that turning some spins would lower it.", "The response is on a k-mesh of 75 points, with a smearing of 0.05 eV.", "The remaining notes are on the crystal's structure and ground state.", "The magnetic order is undecided, since the lowest states are too close to rank with confidence.", "The gap depends on the order: in r²SCAN+rVV10 and on the same k-points, another state, with opposed spins and no net moment, has a gap that is 0.14 eV wider."]}, "run_times": {"this_property": ["r²SCAN+U single point (14 atoms, 48 k-points, spin-polarised, light settings): 24 s on 4 vCPUs (AMD EPYC).", "r²SCAN+U single point with exchange couplings (14 atoms, 75 k-points, spin-polarised): 6.6 min on 8 vCPUs (Intel Xeon).", "UppASD, classical Heisenberg Monte Carlo temperature scan with the model's ground state (2 spins and 70 couplings per cell, supercells of some thousands of spins): 3.0 min on 2 vCPUs (AMD EPYC).", "Together these used 60 vCPU-minutes."]}}